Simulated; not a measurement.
{"series": "The hops that limit the travel of guests between the sites in zircon-type HfSiO4, at the charge 0", "what_changes": "the guest", "about": "These values are gathered from the members' own records, and the series may have further members that aren't given here. A pair of members is compared in the methods that have both. The methods disagree on it if two put it in opposite orders, each by more than any stated margin, and it's otherwise too close to tell if one is within that margin. Signs are counted likewise. A percentage is null where the mean size is within the margin. Agreement between methods doesn't show that they're right.", "quantities": [{"quantity": "the migration volume, in Å³", "methods_and_checks": ["Plane-wave PAW DFT, from supercells' stresses, with each method on its own lattice. This kind missed its check against measurements. The main methods missed five measured migration volumes, all small, by 93% of their mean size on average. Only one was in a host with a gap, germanium, where r²SCAN has the right sign but over twice the size. No saddle's anisotropy was checked. A migration volume can depend on the supercell's size, mostly in oxides and Ge. In r²SCAN a larger supercell changed 13 of 77 migration volumes by over 10% and 0.5 Å³, with a median of 19% among those. Ten of them were among the 32 in oxides, and two among the five in Ge."], "members": [{"member": "an interstitial Ag"}, {"member": "an interstitial Co"}, {"member": "an interstitial Fe"}, {"member": "an interstitial He"}, {"member": "an interstitial Ni", "HSE06": 0.0, "PBEsol": 0.0}, {"member": "an interstitial Pd"}, {"member": "an interstitial Pt"}, {"member": "an interstitial Zn", "note": "The atom that moves most is O."}]}]}